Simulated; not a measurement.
{"formula": "CrRuO4", "space_group": "Cmmm", "property": "magnetocrystalline anisotropy and orbital moments", "method": {"name": "r²SCAN with spin–orbit coupling, by second variation with a local stand-in for r²SCAN's exchange–correlation kernel in the spins' response", "program": "dft", "known_error": "On 20 ferromagnetic metals in our tests, given their measured structures and orders, it had the measured easy direction for 15 and the anisotropy constant within a factor of two for 10, but another order can reverse its sign."}, "notes": ["The finest k-mesh has 5,488 points, with 46 empty bands and a smearing of 0.1 eV.", "An element's sites are numbered as they come in the structure.", "The remaining notes are on the crystal's structure and ground state.", "r²SCAN+U can choose the wrong magnetic order, or give one to a crystal that really has none."], "caution": "The crystal's structure or ground state is in some doubt; see the notes after the results.", "values": {"anisotropy_constant_MJ_per_m3": null}, "structure": {"cell": {"a": 6.368, "b": 6.486, "c": 2.945}, "sites": [["Cr", "2a", 0, 0, 0], ["Ru", "2c", 0.5, 0, 0.5], ["O", "4h", 0.1955, 0, 0.5], ["O", "4i", 0, 0.2987, 0]], "relaxed_in": "r²SCAN+U (U = 1 eV on Cr)", "starting_structure": "a calculated one from the Open Quantum Materials Database"}, "ground_state": {"method": "r²SCAN+U", "program": "dft", "energy_above_hull_meV_per_atom": 7, "magnetic_order": "ferrimagnetic"}, "notes_on_the_results": {"notes": ["None of the figures below is given as a value, since it is an oxide or a halide that comes out as a metal, which is often false and then spoils the anisotropy.", "Spin–orbit coupling is added to the collinear state by second variation. In r²SCAN the spin moments within atomic spheres are Cr 2.01, Ru −1.20, O1 −0.13, O2 −0.18 μB. This calculation leaves out the U, so its moments and gap differ from the ground state's. The magnetic atoms are taken to be those of Cr and Ru.", "The easiest direction comes out as c. Spins along b cost 0.238 meV per magnetic atom more, and along a, the hardest, 0.566. The barrier between the first two is K = 1.25 MJ/m³, to within about 0.13 from the k-points and their smearing.", "Orbital moments within atomic spheres, in second variation, with the spins along c and then along b, and positive where parallel to the atom's spin: Cr −0.036 and −0.030; Ru 0.001 and 0.008; O1 0.005 and 0.002; O2 0.006 and 0.005 μB.", "In the calculated order, spins are parallel out to 2.95 Å, and opposed in all of the Cr–Ru pairs at 3.51 Å and in all at 3.56 Å. The real crystal's pattern can be another.", "The remaining notes are on the crystal's structure and ground state.", "The crystal comes out as a metal with its U, which suits insulators: a U favours moments, and an order of charges or orbitals that would open a gap can be missed.", "The ground state leaves out spin–orbit coupling, which is strong on Ru, and can change or remove the moments, and with them the order and any gap."]}, "run_times": {"this_property": ["r²SCAN single point with force-theorem magnetic anisotropy (6 atoms, 686 k-points, spin-polarised): 56 s on 4 vCPUs (Intel Xeon).", "r²SCAN single point with force-theorem magnetic anisotropy (6 atoms, 686 k-points, 5,488-point k-mesh for the non-self-consistent bands, spin-polarised): 45 s on 16 vCPUs (AMD EPYC).", "pymatgen, Ewald sums of magnetic dipoles: 1 s on 4 vCPUs (AMD EPYC).", "Together these used 16 vCPU-minutes."]}}